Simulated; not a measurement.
{"film": "amorphous In–Ga–Zn oxide (In:Ga:Zn = 2:3:1)", "defect": "one added F", "series": "Added F atoms in amorphous In–Ga–Zn oxide (In:Ga:Zn = 2:3:1), from site to site", "method": "Plane-wave PAW DFT in our DFT code, at the one k-point (¼, ¼, ¼) and at the film's own fixed lattice. r²SCAN found the structures, with the middle of a smooth cutoff at 330 eV in the searches and then at 540 eV. HSE06, DD-PBE0 and HISS are single points at those structures, at 510 eV. DD-PBE0 has 1/ε∞ = 0.282 of exact exchange, by the film's calculated ε∞, and HISS is a double range-separated hybrid. An even number of electrons was relaxed without spin, and then tested for a lower magnetic state in r²SCAN, but not in the hybrids. \"HSE06, relaxed\" is no single point, but has each structure converged again in HSE06. At each charge DFT relaxed starting structures about the site. Where a first round of those gave a form of the wanted sort, with an even number of electrons, a learned potential proposed more. The lowest form of that sort was taken, which needn't be the lowest in the cell. Where hops were searched, it then settled, step by step, into any lower minimum that it reaches with its charge kept, either over less than 0.2 eV or, if that minimum is no hop away, by a way no higher than its lowest hop. The film wasn't annealed about it. Only the ion F⁻ was searched, between the film's atoms or in the place of an O that it pushes out. The first starts lay within about 3.5 Å of the chosen O, and were followed wherever they relaxed to. A formation energy has the Fermi level at the same method's conduction edge, counts F from ½F₂ at rest, and has Kumagai and Oba's correction for a charge's images. The edges are from a 2×2×2 mesh through Γ. Electrons that spread over more than a quarter of the atoms are the band's, and give no value. Atoms' charges and spins, lengths and harmonic wavenumbers are r²SCAN's, the last with all but the defect's own atoms held. A free energy adds the ideal gases, those atoms' modes and an O₂'s spin states, less the chosen O's three modes for each O of the film that those atoms include or replace, and no other change in the film's vibrations or edges. To see whether the glass itself had relaxed, each of r²SCAN's forms was undone and relaxed, which can miss a gain. A form one hop away wasn't, and may include one. It's the end of a hop that was recorded, and others may end lower. In, Ga and Zn count as bonded to O, F or N within 2.65, 2.35 and 2.5 Å, and to Cl within 0.35 more. Two anions are bonded within 2.1 Å, or 2.3 with Cl. A metal's count of O leaves out an added O₂. Its bond to O is broken or made if it passes that length by 0.15 Å on both sides. Coordinates are in Å from the middle of the defect's anions, or from the O that has most of a lone hole, as are a form's distances to the chosen site and to other forms. The film's change leaves out any atom that is added or taken out, with its bonds.", "film's_making": "The film is modelled by 8 cubic, periodic and stoichiometric cells of 174 atoms, with no surface and no hydrogen of their own. A learned potential cooled each from a melt, at 10 K/ps from 1,900 to 700 K, at no pressure. r²SCAN relaxed the cells to zero pressure, though a cube keeps a shear stress of about 1 GPa, and aged them: it put a vacancy (neutral, and +2) or a proton at each O, or a hydride beside each metal atom, relaxed, undid that and relaxed again, and kept any form that was over 0.04 eV lower with no O–O or metal–metal bond. A wider search can still find lower ones. A sputtered or ALD film isn't made so, and its structure may differ.", "known_errors": "At 30 sites of ten such defects in three compositions, r²SCAN's search was repeated with up to twice the starts and other random shakes. Of their 55 forms, 51 kept their energy within 0.05 eV. The other four differed by 0.3 to 0.5 eV (20 to 35% of r²SCAN's mean gap), two each way, so a search can miss a lower form. In cells four times as large, relaxed again in r²SCAN at the lower cutoff and with no new search, 55 formation energies moved by 0.13 eV, and 39 levels by 0.12 (root mean squares; both about 9% of that gap). Those of charged added O, of two holes and of two trapped electrons moved by up to 0.5. At the same structures, 16 r²SCAN levels differed in VASP by 0.04 eV, and 47 formation energies by 0.08 (root mean squares; 3 and 6% of that gap).", "lab_check": "No energy or level of this defect in an amorphous film was compared with a measurement, so those and their trends with composition are unchecked. In crystals, the enthalpies of making ZnF₂ and GaF₃ from their metals' oxides and F₂, with O₂ given off, were compared with measured ones, at 298 K and with r²SCAN's harmonic modes. HSE06's were 2.5% off (0.05 eV for each F; a root mean square), within our bar of 0.2 eV, r²SCAN's and DD-PBE0's 3%, and HISS's 6%. HSE06's gap of amorphous InGaZnO₄ is 21% under measured ones, and DD-PBE0's and HISS's are 8 to 9% over.", "cell": {"atoms": "In24 Ga36 Zn12 O102", "side_Å": 12.92, "film's_density_g/cm³": 5.81}, "site": "cell 8, site 137, an O that was chosen at random, apart from its cell's others", "cell's_gap_eV": {"r²SCAN": 1.4, "HSE06": 2.5, "DD-PBE0": 3.52, "HISS": 3.47, "HSE06, relaxed": 2.58}, "calculated_static_permittivity_in_the_correction": 12.9, "charges": [{"charge": "−1", "starting_structures": "45", "it_is": "a fluoride ion", "its_anions": [{"atom": "F", "its_metals_(and_how_many_O_each_has)": "In at 2.08 Å (6 O), In at 2.14 Å (5 O), In at 2.63 Å (6 O)", "Bader_charge_e": -0.79}], "from_the_chosen_site_Å": 5.06, "film's_change": {"furthest_move": "O by 0.72 Å", "move_over_0.5_Å": "3 O and 1 Zn", "bonds_broken": "1 Ga–O and 2 Zn–O", "bonds_made": "4 Zn–O"}, "atoms_within_3.5_Å_xyz": "F 0.00 0.00 0.00; In -1.97 -0.67 -0.08; In -0.20 2.07 0.50; O 1.42 1.32 1.56; O -0.36 -2.46 -0.45; In 2.61 0.17 0.35; O 2.08 -1.38 -0.88; O -1.29 -0.23 -2.34; In 0.51 -1.40 -2.25; O -2.23 1.61 -0.11; O 0.13 2.44 -1.59; Ga 1.30 -2.62 0.42; O -1.89 -1.47 1.94; O 2.08 -1.57 1.75; O -1.47 1.51 2.46; Ga -0.95 1.57 -2.88; O 2.83 1.73 -1.10", "its_own_atoms'_wavenumbers_cm⁻¹": [450, 377, 178], "formation_energy_eV": {"r²SCAN": -3.22, "HSE06": -3.09, "DD-PBE0": -3.56, "HISS": -3.68, "HSE06, relaxed": -3.11}, "of_which_the_images'_correction_in_r²SCAN_eV": 0.1, "to_add_for_a_free_energy_eV": {"against": "1 bar of F₂", "100 °C": 0.34}}], "note_on_the_runs": "A run of rough relaxations has up to four, with the time of all and the steps of the longest.", "run_times": ["rough r²SCAN relaxations of a search, in our DFT code, 14 runs (174 to 175 atoms): 93 to 1,162 s each on 4 vCPUs (AMD EPYC, Intel Xeon).", "relaxations with a learned potential, and not DFT (175 atoms): 7 s on one shared H100.", "r²SCAN relaxation and single point, in our DFT code, 3 runs (174 to 175 atoms): 212 to 622 s each on 8 vCPUs (AMD EPYC, Intel Xeon).", "single points in HSE06, DD-PBE0, HISS, with the search for lower states, in our DFT code, 2 runs (174 to 175 atoms): 41 to 42 s each on one H100.", "HSE06 relaxation and single point, in our DFT code, 2 runs (174 to 175 atoms): 23 to 24 s each on one H100.", "r²SCAN force constants by finite differences, in our DFT code, 2 runs (174 to 175 atoms): 312 to 469 s each on 8 vCPUs (AMD EPYC, Intel Xeon).", "the molecule F₂ in each method, with its modes, in our DFT code (2 atoms): 118 s on 8 vCPUs (AMD EPYC).", "single points in r²SCAN, HSE06, DD-PBE0, HISS, with the search for lower states, in our DFT code (174 atoms): 132 s on one H100.", "single points in HSE06, with the search for lower states, in our DFT code (174 atoms): 39 s on one H100."]}